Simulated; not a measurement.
{"formula": "Y2Ti2O7", "space_group": "Fd-3m", "property": "the electronic and static permittivities, Born charges and optical vibrations at Γ", "method": {"name": "the dielectric response, starting from the crystal as relaxed in HSE06", "program": "our DFT code", "run_in": "HSE06", "as_run": ["Our DFT code calculated the response to a field and the vibrations at Γ by perturbation theory in HSE06, for the relaxed crystal. The force constants come from a coarser k-mesh than usual, and are corrected by the change that r²SCAN shows between the two."], "by_quantity": ["birefringence: HSE06, of the electrons alone, at long wavelengths; in size", "refractive index: HSE06, of the electrons alone, at long wavelengths"], "in_general": "Perturbation theory gives the electronic permittivity and, except in most magnets, the Born charges. Where it can't take the ground state's functional, another stands in. Harmonic vibrations give the ions' part. Against measurements, r²SCAN's electronic permittivity was typically 5% off (HSE06's 2%), at worst 31% high or 66% low, and the top frequency 3%. Across 120 crystals, r²SCAN's static permittivity was typically 4% off below 20, and 21% above. Our DFT code gives the electrons' response and force constants. A repeat uses VASP. Our own scripts take slopes where runs give only forces or Berry phases, impose symmetry and sum rules, find the modes, and apply Gonze and Lee's formulas."}, "notes": ["Our DFT code calculated the response to a field and the vibrations at Γ by perturbation theory in HSE06, for the relaxed crystal. The force constants come from a coarser k-mesh than usual, and are corrected by the change that r²SCAN shows between the two."], "values": {"electronic_permittivity": 4.85, "static_permittivity": 128.1, "refractive_index": 2.202, "birefringence": 0, "lowest_optical_vibration_at_Γ_in_cm⁻¹": 32, "highest_vibration_at_Γ_without_the_longitudinal_shift_in_cm⁻¹": 801, "highest_vibration_at_Γ_with_the_longitudinal_shift_in_cm⁻¹": 801}, "structure": {"origin_choice": 2, "cell": {"a": 10.065}, "sites": [["Y", "16c", 0, 0, 0], ["Ti", "16d", 0.5, 0.5, 0.5], ["O", "8a", 0.125, 0.125, 0.125], ["O", "48f", 0.4207, 0.125, 0.125]], "relaxed_in": "HSE06", "starting_structure": "a measured one from the Crystallography Open Database"}, "notes_on_the_results": {"notes": ["Electronic permittivity ε∞, with the ions held: 4.85. Well below the gap and above the vibrations, the mean gives a refractive index of 2.202.", "Born charges in e, as means over directions: Y +3.89, Ti +6.22, O1 −2.62, O2 −2.93 (principal values −4.63, −2.36 and −1.81).", "Static permittivity, with the ions free and the cell held: 128. Of the 123 that the ions add to the mean, 63.9 comes from the vibration at 128 cm⁻¹ (kinetic energy 53% Y and 43% O) and 45.4 from that at 79 cm⁻¹ (75% Ti and 24% Y). The polar vibrations' mean frequency, weighted by what each adds and taken over inverse squares, is 104 cm⁻¹.", "Optical vibrations at Γ, without the longitudinal shift, run from 32 to 801 cm⁻¹, and number 63. The lowest one's kinetic energy is 89% Y and 11% Ti, and the highest one's 100% O. With the field that a long polar wave brings, the polar vibrations reach 748 cm⁻¹ at most, so the highest frequency is still the 801 of one that isn't polar."]}, "run_times": {"this_calculation": ["Our DFT code, HSE06 DFPT Γ-point phonons with their ground state (22 atoms, 16 k-points): 5.4 min on 16 vCPUs (AMD EPYC).", "Our DFT code, r²SCAN DFPT Γ-point phonons with their ground state, 2 runs (22 atoms): 53 s (16 k-points) and 2.4 min (4×4×4 k-mesh) on 16 vCPUs (AMD EPYC).", "Our DFT code, HSE06 single point (22 atoms, 2×2×2 k-mesh): 11 s on 16 vCPUs (AMD EPYC).", "Our DFT code, HSE06 DFPT permittivity and Born charges with their ground state (22 atoms, 2×2×2 k-mesh, 4×4×4 k-mesh for the field's response in a reduced basis, 2×2×2 k-mesh for the exact exchange in that response): 8.5 min on 16 vCPUs (AMD EPYC).", "Together these used 4.6 vCPU-hours."]}}